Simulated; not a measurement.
{"formula": "LaNiSiN", "space_group": "P4/nmm", "property": "relaxed structure and formation energy", "method": {"name": "r²SCAN", "program": "dft", "known_error": "On compounds other than oxides and halides in our tests, it missed measured formation enthalpies by 0.06 eV per atom and volumes by 1.6% on average. Its competing phases and elements may have used any of our builds. Put on one zero, their energies agreed within 0.13 meV per atom in nine of ten, but about one magnetic run in fifty ended in another state."}, "notes": ["A learned potential took the relaxation's first steps, and DFT finished it. No distortion of lower symmetry was looked for, except any that an order of spins or orbitals brings, so the crystal may be unstable against one.", "The hull is built from a list of measured and predicted phases of these elements, in the same method. Most of those were relaxed by a learned potential and then loosely by DFT, which in a few left the potential's cell as it was.", "In our tests the cohesive energies of 22 transition metals missed by 0.4 eV per atom on average, and a compound carries its elements' errors in proportion.", "The states at the Fermi level are averaged over about 0.1 eV.", "Our list of phases has no other structure of this formula, so none was compared."], "values": {"formation_energy_eV_per_atom": -1.196, "energy_above_hull_meV_per_atom": 0, "cohesive_energy_eV_per_atom": 5.71, "band_gap_eV": 0.0, "states_at_fermi_level_per_eV_per_atom": 0.46, "unenhanced_sommerfeld_coefficient_mJ_per_K2_per_mol_of_atoms": 1.08, "density_g_per_cm3": 6.53, "volume_Å3_per_atom": 15.24, "magnetic_order": "none", "dimensions_of_bonding": 3, "is_polar": false, "nearest_neighbours_Å": {"Si–N": 1.77, "Ni–Si": 2.28, "La–N": 2.49}, "neighbours": {"La": "5 N (1 at 2.49 and 4 at 2.71 Å), 4 Si at 3.14 Å, 4 Ni at 3.41 Å and 8 La (4 at 3.81 and 4 at 3.83 Å)", "Ni": "4 Si at 2.28 Å and 4 Ni at 2.71 Å", "Si": "1 N at 1.77 Å, 4 Ni at 2.28 Å and 4 La at 3.14 Å", "N": "1 Si at 1.77 Å and 5 La (1 at 2.49 and 4 at 2.71 Å) [NSiLa₅ octahedron, angles 86 to 94°]"}, "shortest_distances_of_other_pairs_Å": {"Si–Si": 3.67}, "lowest_mixture_of_other_formulas": [{"formula": "La3Ni2Si2N3", "space_group": "I4/mmm", "share_of_atoms": 0.675, "formation_energy_eV_per_atom": -1.268, "structure_is_from": "OQMD"}, {"formula": "LaNi5Si3", "space_group": "Cmcm", "share_of_atoms": 0.181, "formation_energy_eV_per_atom": -0.698, "structure_is_from": "Alexandria"}, {"formula": "La3Si6N11", "space_group": "P4bm", "share_of_atoms": 0.086, "formation_energy_eV_per_atom": -1.529, "structure_is_from": "the Materials Project"}, {"formula": "LaNiSi2", "space_group": "Cmcm", "share_of_atoms": 0.058, "formation_energy_eV_per_atom": -0.832, "structure_is_from": "the Materials Project"}], "energy_above_that_mixture_meV_per_atom": -34}, "structure": {"origin_choice": 2, "cell": {"a": 3.828, "c": 8.321}, "sites": [["La", "2c", 0.25, 0.25, 0.3392], ["Ni", "2a", 0.75, 0.25, 0], ["Si", "2c", 0.25, 0.25, 0.8511], ["N", "2c", 0.25, 0.25, 0.6383]], "relaxed_in": "r²SCAN", "before_relaxation": {"source": "a calculated one, made by putting other elements into a structure from the Materials Project or the Crystallography Open Database and relaxing it with the learned potential PET-OMat", "space_group": "P4/nmm", "origin_choice": 2, "cell": {"a": 3.837, "c": 8.334}, "sites": [["La", "2c", 0.25, 0.25, 0.3389], ["Ni", "2a", 0.75, 0.25, 0], ["Si", "2c", 0.25, 0.25, 0.8487], ["N", "2c", 0.25, 0.25, 0.6357]]}}, "notes_on_the_results": {"notes": ["Through its 5 N, La shares edges with 8 La, and corners with 4 La (La–N–La 172°). That count leaves out Ni and Si.", "The formation energy is relative to double hcp La, ferromagnetic fcc Ni, diamond Si and N₂ molecules.", "The relaxed crystal is itself among the listed phases, one from Alexandria.", "No lower state came from starting with parallel or opposed spins. The first, coarse run had moments, which died in the relaxation."]}, "run_times": {"relaxation_and_ground_state": ["r²SCAN single point, 10 runs: from 6 s (8 atoms, 294 k-points, light settings) to 22 s (16 atoms, 196 k-points, spin-polarised, light settings) on 4 vCPUs (AMD EPYC), summing to 2.0 min.", "r²SCAN single point, 2 runs (16 atoms, spin-polarised, light settings): 10 s (147 k-points) and 14 s (150 k-points) on 16 vCPUs (AMD EPYC).", "r²SCAN relaxation, 3 runs (8 atoms, 5 steps): from 10 s (726 k-points) to 14 s (294 k-points, spin-polarised) on 16 vCPUs (AMD EPYC), summing to 37 s.", "r²SCAN single point with band energies (8 atoms, 384 k-points, bands at 178 k-points): 15 s on 4 vCPUs (AMD EPYC).", "Together these used 25 vCPU-minutes."]}}